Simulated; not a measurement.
{"formula": "CoNi3Pd4", "space_group": "C2/m", "property": "orbital make-up of the electronic states", "method": {"name": "r²SCAN, with Löwdin's projections of the states", "program": "our DFT code", "known_error": "In our tests on 61 crystals, our DFT code and VASP agreed within 0.05 eV on a centre and 1 point on a share nine times in ten, but another choice of orbitals often changes a share by 10 to 60% of itself, and typically moves a centre by 0.1 eV, or by 0.3 for an early metal's d and 0.7 for a metal's p."}, "notes": ["Our DFT code projects the states on free atoms' orbitals, made orthogonal by Löwdin's method, and our own script averages over energy, so counts and shares are approximate.", "A shell's centre is the mean energy of the middle 80% of its filled states, over all its element's atoms, and its marks are the means around their 10% and 90% points. Its count includes its share of the bonds, so a formally empty shell has one too.", "Energies are from the Fermi level, and states are counted down to −12 eV. A shell may have gaps between its marks, so its centre is a mean and needn't be a level. Weight in a distant band can pull a mark far out, and the centre too.", "Densities of states are of both spins, and are converged to about 5%, except beside narrow peaks and in dips. Those at the Fermi level are averaged over about 0.1 eV, so beside a steep edge they take in its tail.", "The rest of the states lies in shells that aren't named, such as most elements' outer s, or in no orbital, as between the atoms. Most metals' empty p shells aren't projected on, so their neighbours' counts and shares take in part of that weight.", "The remaining notes are on the crystal's structure and ground state.", "r²SCAN puts the magnetic metals Cr, Fe and Co too low in energy beside many of their compounds, so one that has been made can seem unstable, most of all where that element is among its competing phases.", "r²SCAN can give a metal moments that are too large, or that the real one lacks, and can choose the wrong order."], "structure": {"cell": {"a": 8.031, "b": 3.85, "c": 7.702, "beta": 118.7}, "sites": [["Co", "2a", 0, 0, 0], ["Ni", "2c", 0, 0, 0.5], ["Ni", "4i", 0.5, 0, 0.7475], ["Pd", "4i", 0.2522, 0, 0.8764], ["Pd", "4i", 0.2479, 0, 0.3761]], "relaxed_in": "r²SCAN", "starting_structure": "a calculated one from the Alexandria database"}, "values": {"filled_shells": {"Co 3d": {"electrons_per_atom": 7.6, "centre_eV": -2.82, "lower_mark_eV": -4.9, "upper_mark_eV": -0.6}, "Ni 3d": {"electrons_per_atom": 8.7, "centre_eV": -1.98, "lower_mark_eV": -4.1, "upper_mark_eV": -0.6}, "Pd 4d": {"electrons_per_atom": 9.3, "centre_eV": -3.31, "lower_mark_eV": -5.2, "upper_mark_eV": -1.1}}, "states_at_the_fermi_level_per_eV_per_atom": 1.05, "mean_states_per_eV_per_atom_in_ranges_from_the_fermi_level": {"−1.5 to 0 eV": 1.63, "−0.3 to 0 eV": 1.02, "0 to 0.3 eV": 0.97, "0 to 1.5 eV": 0.67}, "shares_at_the_fermi_level_percent": {"Ni 3d": 46, "Pd 4d": 30, "Co 3d": 13, "the rest": 11}, "states_at_the_fermi_level_per_eV_per_atom_of_its_element": {"Co 3d": 1.1, "Ni 3d": 1.28, "Pd 4d": 0.64}}, "ground_state": {"method": "r²SCAN", "program": "our DFT code", "energy_above_hull_meV_per_atom": 56, "magnetic_order": "ferromagnetic"}, "notes_on_the_results": {"notes": ["Within 1.5 eV of the Fermi level the density of states, per eV and atom and averaged over about 0.1 eV, is highest (2.41) at −1.25 eV. Within 1.5 eV of the Fermi level it is lowest (0.29) at the upper end of that range."]}, "run_times": {"this_property": ["Our DFT code, r²SCAN single point with density of states (8 atoms, 11×11×11 k-mesh, 19×19×19 k-mesh for the density of states, spin-polarised): 7.2 min on 32 vCPUs (Intel Xeon)."]}}